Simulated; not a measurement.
{"formula": "Rh3PdSn4", "space_group": "Pm", "property": "Mössbauer parameters", "of": {"nucleus": "119Sn"}, "method": {"name": "r²SCAN", "program": "dft", "known_error": "In our tests its isomer shifts missed 27 measured ones by 0.12 mm/s on average, and its splittings were typically a quarter off, and too large for tin(II)."}, "notes": ["The parameters are for atoms at rest. Velocities are for the γ ray of 23.87 keV. The splitting has the sign of eQVzz, for the excited level's tabulated quadrupole moment Q of −132 mb (Stone, IAEA, INDC(NDS)-0833, 2021). A site's number counts its element's sites in the structure's order.", "The isomer shift is against CaSnO₃ or SnO₂, from the density at the nucleus by a straight line that is fitted to the measured shifts of 27 sites. How well it ranks similar crystals hasn't been tested.", "Spin–orbit coupling is left out, which can move the gradients at and beside Sn. In our tests it moved some heavy elements' by next to nothing, and Bi's in Bi₂Se₃ by over half.", "Where the asymmetry is near 1, the signs and Vzz's axis say little."], "values": {"sites": {"Sn1": {"isomer_shift_mm_per_s": 1.82, "quadrupole_splitting_mm_per_s": 0.32, "Vzz_1e21_V_per_m2": -3.5, "asymmetry": 0.75, "Vzz_axis": "at 28° to its shortest bond (to Rh)"}, "Sn2": {"isomer_shift_mm_per_s": 1.77, "quadrupole_splitting_mm_per_s": 0.72, "Vzz_1e21_V_per_m2": -7.74, "asymmetry": 0.89, "Vzz_axis": "at 49° to its shortest bond (to Rh)"}, "Sn3": {"isomer_shift_mm_per_s": 1.74, "quadrupole_splitting_mm_per_s": -0.54, "Vzz_1e21_V_per_m2": 6.33, "asymmetry": 0.47, "Vzz_axis": "at 83° to its shortest bond (to Rh)"}, "Sn4": {"isomer_shift_mm_per_s": 1.79, "quadrupole_splitting_mm_per_s": -1.04, "Vzz_1e21_V_per_m2": 12.6, "asymmetry": 0.12, "Vzz_axis": "at 86° to its shortest bond (to Rh)"}}, "mean_isomer_shift_mm_per_s": 1.78}, "structure": {"cell": {"a": 5.827, "b": 3.938, "c": 6.581, "beta": 90.11}, "sites": [["Rh", "1a", 0, 0, 0], ["Rh", "1a", 0.4997, 0, 0.0739], ["Rh", "1b", 0.016, 0.5, 0.5802], ["Pd", "1b", 0.5184, 0.5, 0.4987], ["Sn", "1a", 0.2985, 0, 0.7033], ["Sn", "1a", 0.8129, 0, 0.373], ["Sn", "1b", 0.2104, 0.5, 0.1975], ["Sn", "1b", 0.7168, 0.5, 0.8835]], "relaxed_in": "r²SCAN", "starting_structure": "a guess, made by putting other elements into another crystal's structure, and relaxing or resizing it with learned potentials"}, "ground_state": {"method": "r²SCAN", "program": "dft", "energy_above_hull_meV_per_atom": 0, "magnetic_order": "none"}, "notes_on_the_results": {"notes": ["By Löwdin's projections, Sn2's valence shell holds 1.40 s and 2.54 p electrons, of which the p orbital along the axis of Vzz holds 0.88 electrons, and the two across it 0.83 each on average; Sn3's valence shell holds 1.39 s and 2.54 p electrons, of which the p orbital along the axis of Vzz holds 0.81 electrons, and the two across it 0.86 each on average; Sn4's valence shell holds 1.41 s and 2.52 p electrons, of which the p orbital along the axis of Vzz holds 0.77 electrons, and the two across it 0.87 each on average. These counts move charge from anions to cations, so they compare only between sites with like neighbours, and to about 0.03 electron. In our tests an imbalance of under 0.2 electron followed the gradient poorly. In a few test crystals an s electron was worth about +3.6 mm/s of shift, and a p electron −0.4."]}, "run_times": {"this_property": ["r²SCAN single point with electric field gradients, 2 runs (8 atoms): 30 s (1,200 k-points) and 64 s (2,520 k-points) on 16 vCPUs (AMD EPYC).", "r²SCAN single point (8 atoms, 600 k-points): 25 s on 16 vCPUs (AMD EPYC).", "Together these used 32 vCPU-minutes."]}}